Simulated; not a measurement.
{"formula": "Na2Al2Sb3", "space_group": "P2_1/c", "property": "Mössbauer parameters", "of": {"nucleus": "121Sb"}, "method": {"name": "r²SCAN+rVV10", "program": "dft", "known_error": "In our tests its isomer shifts missed 16 measured ones by 0.5 mm/s on average, and its quadrupole couplings missed 83 measured ones of various elements, three of them Sb's, by 10% in the median."}, "notes": ["The parameters are for atoms at rest. Velocities are for the γ ray of 37.13 keV. The coupling is eQVzz, for the ground level's tabulated quadrupole moment Q of −543 mb (Stone, IAEA, INDC(NDS)-0833, 2021). A site's number counts its element's sites in the structure's order.", "The isomer shift is against InSb, from the density at the nucleus by a straight line that is fitted to the measured shifts of 16 sites. In our tests that line put InSb itself at +0.47 mm/s, and not at zero. How well it ranks similar crystals hasn't been tested.", "Spin–orbit coupling is left out, which can move the gradients at and beside Sb. In our tests it moved some heavy elements' by next to nothing, and Bi's in Bi₂Se₃ by over half.", "Where the asymmetry is near 1, the signs and Vzz's axis say little.", "The remaining notes are on the crystal's structure and ground state.", "Without spin–orbit coupling, a narrow gap in r²SCAN+rVV10 of a compound of Sb, Te, Hg or Tl can be too wide as well as too narrow.", "With spin–orbit coupling a gap in r²SCAN+rVV10 is usually too narrow, so it needn't be nearer the real one than the gap without."], "caution": "The crystal's structure or ground state is in some doubt; see the notes after the results.", "values": {"sites": {"Sb1": {"isomer_shift_mm_per_s": 0.7, "quadrupole_coupling_mm_per_s": 4.89, "Vzz_1e21_V_per_m2": -11.2, "asymmetry": 0.28, "Vzz_axis": "at 66° to its shortest bond (to Al)"}, "Sb2": {"isomer_shift_mm_per_s": 0.84, "quadrupole_coupling_mm_per_s": -2.52, "Vzz_1e21_V_per_m2": 5.76, "asymmetry": 0.94, "Vzz_axis": "at 57° to its shortest bond (to Al)"}, "Sb3": {"isomer_shift_mm_per_s": -0.29, "quadrupole_coupling_mm_per_s": -16.93, "Vzz_1e21_V_per_m2": 38.6, "asymmetry": 0.08, "Vzz_axis": "towards a neighbouring Sb"}, "Sb4": {"isomer_shift_mm_per_s": 0.0, "quadrupole_coupling_mm_per_s": -14.39, "Vzz_1e21_V_per_m2": 32.8, "asymmetry": 0.09, "Vzz_axis": "towards a neighbouring Sb"}, "Sb5": {"isomer_shift_mm_per_s": 0.74, "quadrupole_coupling_mm_per_s": 3.09, "Vzz_1e21_V_per_m2": -7.06, "asymmetry": 0.5, "Vzz_axis": "at 30° to its shortest bond (to Al)"}, "Sb6": {"isomer_shift_mm_per_s": 0.84, "quadrupole_coupling_mm_per_s": 3.79, "Vzz_1e21_V_per_m2": -8.64, "asymmetry": 0.19, "Vzz_axis": "at 73° to its shortest bond (to Al)"}}, "mean_isomer_shift_mm_per_s": 0.47}, "structure": {"cell": {"a": 14.086, "b": 7.217, "c": 15.299, "beta": 90.36}, "sites": [["Na", "4e", 0.061, 0.059, 0.0994], ["Na", "4e", 0.1489, 0.5636, 0.0214], ["Na", "4e", 0.3646, 0.0464, 0.0121], ["Na", "4e", 0.4202, 0.5385, 0.1135], ["Al", "4e", 0.092, 0.7289, 0.262], ["Al", "4e", 0.1872, 0.2119, 0.3393], ["Al", "4e", 0.3115, 0.735, 0.3324], ["Al", "4e", 0.4056, 0.2093, 0.2715], ["Sb", "4e", 0.0214, 0.0266, 0.3436], ["Sb", "4e", 0.1621, 0.549, 0.4051], ["Sb", "4e", 0.2464, 0.227, 0.1732], ["Sb", "4e", 0.2501, 0.6744, 0.6693], ["Sb", "4e", 0.3428, 0.0476, 0.4194], ["Sb", "4e", 0.4714, 0.5326, 0.3321]], "relaxed_in": "r²SCAN+rVV10", "starting_structure": "a measured one from the Crystallography Open Database"}, "ground_state": {"method": "r²SCAN+rVV10", "program": "dft", "energy_above_hull_meV_per_atom": 1, "magnetic_order": "none"}, "notes_on_the_results": {"notes": ["By Löwdin's projections, Sb1's valence shell holds 1.53 s and 3.88 p electrons, of which the p orbital along the axis of Vzz holds 1.47 electrons, and the two across it 1.21 each on average; Sb3's valence shell holds 1.63 s and 3.71 p electrons, of which the p orbital along the axis of Vzz holds 0.98 electrons, and the two across it 1.37 each on average; Sb4's valence shell holds 1.62 s and 3.74 p electrons, of which the p orbital along the axis of Vzz holds 1.00 electrons, and the two across it 1.37 each on average. These counts move charge from anions to cations, so they compare only between sites with like neighbours, and to about 0.03 electron. In our tests such counts followed large changes of a gradient, but not always those of about 10%. In a few test crystals an s electron was worth about −19 mm/s of shift, and a p electron +1.", "The remaining notes are on the crystal's structure and ground state.", "The ground state's band edges weren't searched for again with spin–orbit coupling, so its gap with that may be too wide."]}, "run_times": {"this_property": ["r²SCAN+rVV10 single point with electric field gradients (56 atoms, 36 k-points): 73 s on 16 vCPUs (Intel Xeon).", "r²SCAN+rVV10 single point (56 atoms, 36 k-points): 68 s on 16 vCPUs (AMD EPYC).", "Together these used 38 vCPU-minutes."]}}